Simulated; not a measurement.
{"formula": "C9H8BrN3O", "space_group": "P-1", "property": "Bader charges", "method": {"name": "r²SCAN+rVV10, with Bader's analysis of the density", "program": "our DFT code", "known_error": "In our tests on over 100 crystals, our DFT code's and VASP's mean charges of an element differed by 0.01 e in the median, and by about 0.3 e at most, in perchlorates, where our DFT code's match a calculation with all the electrons."}, "notes": ["Sites are numbered by element in the order of the structure's list, and are given only where an element's atoms differ by 0.05 e or more.", "A Bader charge is not an oxidation state: in a salt it's usually smaller, and in an alloy it also counts how the atoms share the space.", "Our own script averages the atoms' charges, and gives any maximum of the density on a bond between two like atoms of a non-metal or metalloid to those atoms.", "The remaining notes are on the crystal's structure and ground state.", "In a crystal of molecules, the gap in r²SCAN+rVV10 was typically 35 to 45% narrower than by G₀W₀ in our tests."], "structure": {"cell": {"a": 3.827, "b": 8.692, "c": 13.866, "alpha": 94.4, "beta": 96.48, "gamma": 96.09}, "sites": [["C", "2i", 0.0172, 0.3413, 0.234], ["C", "2i", 0.0013, 0.8085, 0.735], ["C", "2i", 0.0937, 0.0702, 0.2048], ["C", "2i", 0.1193, 0.3692, 0.1434], ["C", "2i", 0.1311, 0.8452, 0.6418], ["C", "2i", 0.201, 0.0967, 0.1149], ["C", "2i", 0.1946, 0.7142, 0.5701], ["C", "2i", 0.2081, 0.2458, 0.0848], ["C", "2i", 0.3258, 0.7775, 0.4804], ["H", "2i", 0.0492, 0.3658, 0.4492], ["H", "2i", 0.055, 0.563, 0.7206], ["H", "2i", 0.0795, 0.9544, 0.2291], ["H", "2i", 0.1244, 0.4841, 0.1182], ["H", "2i", 0.1345, 0.8454, 0.4439], ["H", "2i", 0.2763, 0.0027, 0.0687], ["H", "2i", 0.3862, 0.6446, 0.6053], ["H", "2i", 0.4281, 0.145, 0.5007], ["O", "2i", 0.1871, 0.9801, 0.6227], ["N", "2i", 0.3835, 0.6442, 0.4129], ["N", "2i", 0.3863, 0.3112, 0.7342], ["N", "2i", 0.5032, 0.6765, 0.3379], ["Br", "2i", 0.3327, 0.2797, 0.9593]], "relaxed_in": "r²SCAN+rVV10", "starting_structure": "a measured one from the Crystallography Open Database"}, "values": {"mean_charges_e": {"C": 0.12, "H": 0.08, "O": -1.19, "N": -0.17, "Br": -0.06}, "charges_of_unlike_sites_e": {"C1": -0.04, "C2": -0.03, "C3": -0.02, "C4": 0.02, "C5": 1.0, "C6": 0.02, "C7": -0.03, "C8": -0.12, "C9": 0.32, "H1": 0.07, "H2": 0.07, "H3": 0.1, "H4": 0.09, "H5": 0.09, "H6": 0.08, "H7": 0.05, "H8": 0.07, "N1": -0.38, "N2": 0.06, "N3": -0.18}, "mean_basin_volumes_Å3": {"C": 9.5, "H": 5.9, "O": 17.0, "N": 14.5, "Br": 33.9}}, "ground_state": {"method": "r²SCAN+rVV10", "program": "our DFT code", "energy_above_hull_meV_per_atom": 375, "magnetic_order": "none"}, "notes_on_the_results": {"notes": ["The remaining notes are on the crystal's structure and ground state.", "Its volume ends 5% smaller than in the measured structure from which it began. The calculation leaves out thermal and zero-point expansion."]}, "run_times": {"this_property": ["Our DFT code, r²SCAN+rVV10 single point with Bader charges (44 atoms, 96 k-points): 31 s on 16 vCPUs (Intel Xeon)."]}}